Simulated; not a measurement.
{"formula": "SiC", "crystal": "3C-SiC", "space_group": "F-43m", "property": "how much a point defect lowers the lattice thermal conductivity", "of": {"defect": "V on C's site", "site": "4c (0.25, 0.25, 0.25)", "charge": 3, "unpaired_electrons": 0, "guest's_distance_from_that_site_in_r²SCAN_Å": 1.56, "masses_amu": {"V": 50.9, "C": 12.0}, "1e20_per_cm3_as_percent_of_the_atoms": 0.1}, "series": ["Defects on C's site in 3C-SiC, at a charge of +3, as scatterers of heat", "V on C's site in 3C-SiC, at each charge, as a scatterer of heat", "V on C's site in different crystals, at a charge of +3, as a scatterer of heat"], "method": {"programs": "VASP 6.6.1 for the forces, phono3py 4.13 for three-phonon scattering and the Boltzmann equation, FourPhonon 1.3 for four-phonon scattering, and our own scripts for the sum over the three lowest branches, isotope scattering (by Tamura's formula), relaxations, force constants and T-matrix", "steps": ["The defect's spin and starting structure were taken from a separate search of ours in VASP, among several structures. By that search's energies in r²SCAN, set against HSE06's band edges, this is its stable charge for Fermi levels from 0 to 0.84 eV above the valence-band top, in a gap of 2.23 eV.", "It was relaxed in r²SCAN in supercells of 64 and 216 sites, and from r²SCAN's structure in HSE06 and in PBEsol in 64, each at that method's own lattice constants, in a uniform background charge. Since one k-point can distort a defect in the small supercell, r²SCAN relaxed it there with 4 symmetric ones, and the force that one alone then leaves was taken out of the other two methods' relaxations. Its distances and stretching constants are given for the large supercell in r²SCAN, and for the small one in the other two.", "In each of those, force constants were calculated for the guest and its first neighbours, and for any far-moved or spin-bearing atoms and their neighbours, by moves of ±0.02 Å, with symmetry used for equivalent atoms. In r²SCAN's small supercell that was done for the nearest 20 atoms, out to about the second neighbours, and every method takes the outer ones' part from there. HSE06 and PBEsol take the change from the small supercell to the large one from r²SCAN. Further out, to about 8 Å, the change in the force constants comes from the defect's strain and the pure crystal's third-order constants.", "Each phonon's rate of scattering is the T-matrix's, which holds to all orders for one defect in an endless crystal (after Mingo and others, 2010). It's averaged over the defect's orientations, multiplied by the concentration, and added to the phonon's other rates. A rate that is given for a frequency is a weighted mean over the phonons within about 12% of it, each scaled to it as the fourth power (or within about 20% and as the square, for the pure crystal's). So near a sharp resonance it can be far from the rate at that very frequency. Mass and bonds interfere, so their separate parts don't add up to the whole. A resonance here is a frequency at which one scattering channel's phase shift rises through an odd multiple of π/2, where that channel scatters as strongly as it can. It may be sharp or very broad, and is counted only if the shift goes on by at least 0.1π before it falls back. The shifts are found with the crystal's spectrum smoothed over about 0.2% of its highest frequency, so a resonance that needs a sharper feature of that spectrum, such as a flat band's edge, isn't counted. In 200 tests on coarser grids of frequencies and wavevectors, 96% gave the same result within 3%. In the others the lowest resonance moved by up to 60%, or was found on only one grid.", "The pure crystal was relaxed in each method, at 0 K and with no thermal expansion. HSE06's was relaxed in r²SCAN with the hybrid's change in the forces and stress added, as found in a supercell of 64 atoms.", "Its harmonic force constants come from moving each atom by ±0.02 Å, in r²SCAN in a supercell of 216 atoms. HSE06's and PBEsol's are those, plus the method's own difference from r²SCAN in 64 atoms. Each supercell has one k-point, away from Γ, and a cutoff of 420 eV. The dipoles' long-range part has VASP's Born charges in PBEsol, and the electronic permittivity in r²SCAN from our DFT code. It's multiplied by 1.02 in HSE06 and 0.92 in PBEsol, as fitted to their distant force constants.", "Its third- and fourth-order constants were fitted to the forces in small, randomly shaken supercells, in r²SCAN and in PBEsol. HSE06 has no fit of its own. It takes r²SCAN's, with the third order multiplied by 1.02, the ratio of the two methods' cubic forces in one shaken supercell.", "The conductivity is the lattice's alone, with three-phonon, four-phonon and natural isotope scattering, and is a mean over directions unless one is named. Relaxation times were summed over a mesh of 29,791 wavevectors, except in the three lowest branches, which our own script summed over 6,000 distinct ones that crowd towards Γ. There the three- and four-phonon rates are interpolated, with the three-phonon ones near Γ calculated on meshes two and four times as fine. For longer waves than were calculated, both are taken to fall as the square of the frequency. What the full solution of the Boltzmann equation adds to the relaxation times' result was taken from a mesh of 9,261 wavevectors, and the tunnelling between branches was added."], "known_error": "This method missed our pass mark against measurements at 300 K. For 11 impurities that give few free carriers, r²SCAN's added thermal resistivity is typically off by a factor of 1.6, either way, where the mark was 1.5. The worst three are off by 2.5 to 3, and the conductivity itself typically by 22%. Of 21 pairs of their samples that differ clearly, 15 are in the right order. A twelfth impurity gave no result. It's much worse for dopants that give free carriers. For five in Si, 3C-SiC and GaN, the measured added resistivity is typically four times r²SCAN's, and can be far more, probably because the carriers' own scattering is left out. So these values aren't those of a crystal with that many free carriers. The change in the force constants is cut off beyond the nearest atoms, in every method alike. Against r²SCAN's own forces for a frozen sound wave, on ten dopants, that put the bonds' part of the scattering off by about 10% in the middle of the acoustic band, and by a typical factor of 1.5 (2.7 at worst) at the lowest frequencies tested, either way. Against published calculations of 12 defects, r²SCAN's added resistivity is within 40% for nine. For three shallow dopants it's about two to four times smaller than theirs, which we haven't explained."}, "results": {"r²SCAN": {"mean_conductivity_at_300_K_without_free_carriers_W_per_m_K": {"pure": 477, "1e17 per cm³": 474, "1e18 per cm³": 451, "1e19 per cm³": 333, "1e20 per cm³": 153, "1e21 per cm³": 49.0}, "defects_per_cm3_that_lower_it_by": {"a tenth": 2e+18, "half": 3.1e+19}, "with_1e20_defects_per_cm3": {"fall_at_300_K_percent": 68, "added_thermal_resistivity_at_300_K_m_K_per_kW": 4.4, "conductivity_at_300_K_with_part_of_the_scattering_W_per_m_K": {"the change of mass alone": 267, "the change of the bonds alone": 167}, "other_conductivities_W_per_m_K": {"at 200 K": {"pure": 921, "with_defects": 216}, "at 400 K": {"pure": 317, "with_defects": 123}, "at 600 K": {"pure": 190, "with_defects": 91.2}, "with boundaries that limit free paths to 20 nm, at 300 K": {"pure": 37.9, "with_defects": 24.3}, "with boundaries that limit free paths to 100 nm, at 300 K": {"pure": 115, "with_defects": 44.7}, "with boundaries that limit free paths to 1000 nm, at 300 K": {"pure": 282, "with_defects": 70.4}}, "below_which_half_of_the_heat_is_carried_by_relaxation_times_at_300_K": {"frequency_THz": {"pure": 5.7}, "free_path_nm": {"pure": 470}}, "mean_scattering_rates_of_phonons_at_300_K_per_ns": {"2 THz": {"by_the_defects": 0.8, "by_their_mass_alone": 0.14, "by_their_bonds_alone": 0.6, "in_the_pure_crystal": 1.9}, "3 THz": {"by_the_defects": 6.6, "by_their_mass_alone": 0.82, "by_their_bonds_alone": 4.4, "in_the_pure_crystal": 9.2}, "4 THz": {"by_the_defects": 88, "by_their_mass_alone": 3.4, "by_their_bonds_alone": 30, "in_the_pure_crystal": 8.1}, "6 THz": {"by_the_defects": 150, "by_their_mass_alone": 40, "by_their_bonds_alone": 160, "in_the_pure_crystal": 25}, "8 THz": {"by_the_defects": 250, "by_their_mass_alone": 110, "by_their_bonds_alone": 190, "in_the_pure_crystal": 28}, "12 THz": {"by_the_defects": 210, "by_their_mass_alone": 41, "by_their_bonds_alone": 220, "in_the_pure_crystal": 100}}}, "lowest_resonance": {"frequency_THz": 4.5}, "the_guest's_neighbours": [{"to": "3 C", "distance_Å": 2.01, "stretching_constant_eV_per_Å2": 9.9}, {"to": "3 Si", "distance_Å": 2.27, "stretching_constant_eV_per_Å2": 13.4}, {"to": "1 Si", "distance_Å": 3.49, "stretching_constant_eV_per_Å2": -1.6}], "C's_neighbours_in_the_pure_crystal": [{"to": "4 Si", "distance_Å": 1.89, "stretching_constant_eV_per_Å2": 10.0}], "principal_stiffnesses_against_moving_that_atom_alone_eV_per_Å2": {"V": [25.6, 31.5, 31.5], "C in the pure crystal": [25.4, 25.4, 25.4]}}, "HSE06": {"mean_conductivity_at_300_K_without_free_carriers_W_per_m_K": {"pure": 517, "1e17 per cm³": 514, "1e18 per cm³": 487, "1e19 per cm³": 352, "1e20 per cm³": 156, "1e21 per cm³": 49.3}, "defects_per_cm3_that_lower_it_by": {"a tenth": 1.9e+18, "half": 2.8e+19}, "with_1e20_defects_per_cm3": {"fall_at_300_K_percent": 70, "added_thermal_resistivity_at_300_K_m_K_per_kW": 4.5, "conductivity_at_300_K_with_part_of_the_scattering_W_per_m_K": {"the change of mass alone": 282, "the change of the bonds alone": 169}, "other_conductivities_W_per_m_K": {"at 200 K": {"pure": 986, "with_defects": 217}, "at 400 K": {"pure": 344, "with_defects": 126}, "at 600 K": {"pure": 207, "with_defects": 94.6}, "with boundaries that limit free paths to 20 nm, at 300 K": {"pure": 39.1, "with_defects": 25.0}, "with boundaries that limit free paths to 100 nm, at 300 K": {"pure": 121, "with_defects": 46.3}, "with boundaries that limit free paths to 1000 nm, at 300 K": {"pure": 305, "with_defects": 72.5}}, "below_which_half_of_the_heat_is_carried_by_relaxation_times_at_300_K": {"frequency_THz": {"pure": 5.8}, "free_path_nm": {"pure": 510}}, "mean_scattering_rates_of_phonons_at_300_K_per_ns": {"2 THz": {"by_the_defects": 0.83, "by_their_mass_alone": 0.14, "by_their_bonds_alone": 0.63, "in_the_pure_crystal": 1.9}, "3 THz": {"by_the_defects": 7.5, "by_their_mass_alone": 0.83, "by_their_bonds_alone": 4.9, "in_the_pure_crystal": 8.5}, "4 THz": {"by_the_defects": 140, "by_their_mass_alone": 3.4, "by_their_bonds_alone": 40, "in_the_pure_crystal": 7.4}, "6 THz": {"by_the_defects": 140, "by_their_mass_alone": 40, "by_their_bonds_alone": 130, "in_the_pure_crystal": 22}, "8 THz": {"by_the_defects": 250, "by_their_mass_alone": 110, "by_their_bonds_alone": 190, "in_the_pure_crystal": 28}, "12 THz": {"by_the_defects": 220, "by_their_mass_alone": 40, "by_their_bonds_alone": 220, "in_the_pure_crystal": 91}}}, "lowest_resonance": {"frequency_THz": 4.4}, "the_guest's_neighbours": [{"to": "3 C", "distance_Å": 1.99, "stretching_constant_eV_per_Å2": 9.9}, {"to": "3 Si", "distance_Å": 2.26, "stretching_constant_eV_per_Å2": 14.1}, {"to": "1 Si", "distance_Å": 3.48, "stretching_constant_eV_per_Å2": -1.5}], "C's_neighbours_in_the_pure_crystal": [{"to": "4 Si", "distance_Å": 1.88, "stretching_constant_eV_per_Å2": 10.5}], "principal_stiffnesses_against_moving_that_atom_alone_eV_per_Å2": {"V": [26.3, 31.8, 31.8], "C in the pure crystal": [26.1, 26.1, 26.1]}}, "PBEsol": {"mean_conductivity_at_300_K_without_free_carriers_W_per_m_K": {"pure": 463, "1e17 per cm³": 460, "1e18 per cm³": 435, "1e19 per cm³": 313, "1e20 per cm³": 135, "1e21 per cm³": 41.7}, "defects_per_cm3_that_lower_it_by": {"a tenth": 1.8e+18, "half": 2.7e+19}, "with_1e20_defects_per_cm3": {"fall_at_300_K_percent": 71, "added_thermal_resistivity_at_300_K_m_K_per_kW": 5.3, "conductivity_at_300_K_with_part_of_the_scattering_W_per_m_K": {"the change of mass alone": 256, "the change of the bonds alone": 144}, "other_conductivities_W_per_m_K": {"at 200 K": {"pure": 892, "with_defects": 187}, "at 400 K": {"pure": 306, "with_defects": 109}, "at 600 K": {"pure": 182, "with_defects": 82.0}, "with boundaries that limit free paths to 20 nm, at 300 K": {"pure": 37.5, "with_defects": 23.9}, "with boundaries that limit free paths to 100 nm, at 300 K": {"pure": 113, "with_defects": 43.5}, "with boundaries that limit free paths to 1000 nm, at 300 K": {"pure": 279, "with_defects": 66.4}}, "below_which_half_of_the_heat_is_carried_by_relaxation_times_at_300_K": {"frequency_THz": {"pure": 5.5}, "free_path_nm": {"pure": 510}}, "mean_scattering_rates_of_phonons_at_300_K_per_ns": {"2 THz": {"by_the_defects": 1.2, "by_their_mass_alone": 0.16, "by_their_bonds_alone": 0.94, "in_the_pure_crystal": 2.6}, "3 THz": {"by_the_defects": 13, "by_their_mass_alone": 0.99, "by_their_bonds_alone": 8.3, "in_the_pure_crystal": 8.7}, "4 THz": {"by_the_defects": 230, "by_their_mass_alone": 4.2, "by_their_bonds_alone": 100, "in_the_pure_crystal": 7.2}, "6 THz": {"by_the_defects": 190, "by_their_mass_alone": 55, "by_their_bonds_alone": 170, "in_the_pure_crystal": 25}, "8 THz": {"by_the_defects": 220, "by_their_mass_alone": 89, "by_their_bonds_alone": 190, "in_the_pure_crystal": 32}, "12 THz": {"by_the_defects": 230, "by_their_mass_alone": 42, "by_their_bonds_alone": 240, "in_the_pure_crystal": 100}}}, "lowest_resonance": {"frequency_THz": 4.0}, "the_guest's_neighbours": [{"to": "3 C", "distance_Å": 1.99, "stretching_constant_eV_per_Å2": 10.0}, {"to": "3 Si", "distance_Å": 2.27, "stretching_constant_eV_per_Å2": 12.8}, {"to": "3 Si", "distance_Å": 2.49, "stretching_constant_eV_per_Å2": 7.2}, {"to": "1 Si", "distance_Å": 3.5, "stretching_constant_eV_per_Å2": -1.8}], "C's_neighbours_in_the_pure_crystal": [{"to": "4 Si", "distance_Å": 1.89, "stretching_constant_eV_per_Å2": 10.1}], "principal_stiffnesses_against_moving_that_atom_alone_eV_per_Å2": {"V": [26.2, 30.6, 30.6], "C in the pure crystal": [24.3, 24.3, 24.3]}}}, "agreement": "At 300 K, 1e20 of these defects per cm³ lower the mean conductivity by 68% in r²SCAN, 70% in HSE06 and 71% in PBEsol. So the methods agree closely on the added resistivity, whose largest value is 1.18 times the smallest. Beside that of the C that it replaces, the guest's mean stiffness is 16% higher in r²SCAN, 15% higher in HSE06 and 20% higher in PBEsol. In every method the change of the bonds alone scatters more than that of mass. The lowest resonance is at 4.5 THz in r²SCAN, 4.4 THz in HSE06 and 4.0 THz in PBEsol.", "structure": {"host": {"cell_in_Å": {"r²SCAN": {"a": 4.354}, "HSE06": {"a": 4.344}, "PBEsol": {"a": 4.358}}, "sites_in_r²SCAN": [["Si", "4a", 0.0, 0.0, 0.0], ["C", "4c", 0.25, 0.25, 0.25]], "starting_structure": "a measured one from the Crystallography Open Database"}, "the_guest's_place_in_r²SCAN_as_fractions_of_the_cell": [0.457, 0.457, 0.457], "nearby_atoms_in_r²SCAN_in_Å_from_the_guest_with_x_along_a_and_y_in_the_plane_of_a_and_b": [["V", 0.0, 0.0, 0.0], ["C", 1.27, 1.27, -0.89], ["C", 1.27, -0.89, 1.27], ["C", -0.89, 1.27, 1.27], ["Si", 0.22, 0.22, -2.25], ["Si", 0.22, -2.25, 0.22], ["Si", -2.25, 0.22, 0.22], ["Si", 2.51, 0.19, 0.19], ["Si", 0.19, 0.19, 2.51], ["Si", 0.19, 2.51, 0.19]]}, "notes": {"on all the methods": ["These values are for this defect alone, spread at random, with no clusters or precipitates. The higher concentrations may be far more than the crystal can dissolve.", "A charged defect comes with free carriers or with other defects that balance its charge, and their own scattering is left out, as is any heat that carriers conduct. For a shallow dopant, the free carriers can scatter more than the dopant does.", "The charge's pull on the ions is included only within the supercell. In 16 tests in r²SCAN, carrying it on to 11 Å by Coulomb's law typically raised the added resistivity by about 10% (from −4 to +21%), so it's probably a little low here, unless other charges screen that pull. The rates at the lowest frequencies typically rose by half, and at most nearly threefold, while some others fell. In 56 more tests it moved the lowest resonance by over 10% in about a tenth, and at most by a factor of two.", "In r²SCAN the guest has moved 1.6 Å off the site of the C that it replaces, so it isn't a plain substitution, and is more like an interstitial beside a vacancy.", "Spin–orbit coupling is left out.", "In r²SCAN, the added resistivity at 1e20 per cm³ changes by 7% without the finest mesh of wavevectors, by relaxation times, and by 2.6% if the second neighbours' own force constants come from the strain alone.", "The pure crystal's own force constants and scattering rates were calculated once beforehand, in 93 core-hours, which the runs below leave out.", "VASP prints its BRMIX warning once in a charged cell's first, rough run, since that starts from neutral atoms' density. That one is harmless."]}, "run_times": ["r²SCAN relaxation in VASP, 2 runs (64 to 216 atoms): 395 to 689 s each on 32 vCPUs (AMD EPYC, Intel Xeon).", "r²SCAN relaxation in VASP (64 atoms): 35 s on 16 vCPUs (AMD EPYC).", "r²SCAN force constants in VASP (64 atoms): 1,005 s on 16 vCPUs (AMD EPYC).", "the change in the force constants, and the supercell's stability, 4 runs: 1 to 2 s each on 4 vCPUs (AMD EPYC, Intel Xeon).", "r²SCAN force constants in VASP, 4 runs (216 atoms): 920 to 1,699 s each on 32 vCPUs (AMD EPYC, Intel Xeon).", "the T-matrix, and the Boltzmann equation in phono3py, 3 runs: 371 to 444 s each on 16 vCPUs (AMD EPYC).", "the scattering's phase shifts, for any resonances, 3 runs: 72 to 82 s each on 16 vCPUs (Intel Xeon).", "HSE06 relaxation in VASP (64 atoms): 182 s on 16 vCPUs (AMD EPYC).", "HSE06 force constants in VASP (64 atoms): 1,089 s on 16 vCPUs (AMD EPYC).", "PBEsol relaxation in VASP (64 atoms): 61 s on 16 vCPUs (AMD EPYC).", "PBEsol force constants in VASP (64 atoms): 386 s on 16 vCPUs (AMD EPYC)."]}